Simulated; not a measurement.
{"series": "added HCl, on bare Si(100), with buckled dimers (p(2×2))", "what_changes": "the coverage", "about": "These values are gathered from the members' own records, and the series may have further members that aren't given here. A pair of members is compared in the methods that have both. The methods disagree on it if two put it in opposite orders, each by more than any stated margin, and it's otherwise too close to tell if one is within that margin. Signs are counted likewise. A percentage is null where the mean size is within the margin. Agreement between methods doesn't show that they're right.", "quantities": [{"quantity": "the mean energy of HCl(g) → HCl(surface, split or whole), in eV", "methods_and_checks": ["r²SCAN+rVV10, on the lowest structures that a search on learned potentials and DFT's relaxations found. A mean or a change counts from the starting surface. RPBE, rev-vdW-DF2 and HSE06 are single points on the r²SCAN+rVV10 structures and lattice, and of those only rev-vdW-DF2 has dispersion. The cell keeps the untreated lattice, so a modified layer can be strained. Energies have no zero-point, thermal or spin–orbit terms, and none is a barrier. Against measurements, r²SCAN+rVV10 overbound atoms on metals by a mean 12% of their bonds (28% for halogens), where RPBE erred by 5%, and its shifts of levels were off by 38%. Both missed our marks. No binding energy was checked on a semiconductor."], "members": [{"member": "0.8 per nm², or 1/8 for each (1×1) cell of the unreconstructed face", "note": "The added atoms lie on the surface, and break none of its back bonds. Still whole: 0 of the 1 HCl.", "r²SCAN+rVV10": -2.93, "RPBE": -2.32, "rev-vdW-DF2": -2.66, "HSE06": -2.75}, {"member": "1.7 per nm², or 1/4 for each (1×1) cell of the unreconstructed face", "note": "The added atoms lie on the surface, and break none of its back bonds. Still whole: 0 of the 2 HCl.", "r²SCAN+rVV10": -2.96, "RPBE": -2.35, "rev-vdW-DF2": -2.69, "HSE06": -2.78}, {"member": "3.4 per nm², or 1/2 for each (1×1) cell of the unreconstructed face", "note": "The added atoms lie on the surface, and break none of its back bonds. Still whole: 0 of the 4 HCl.", "r²SCAN+rVV10": -3.0, "RPBE": -2.38, "rev-vdW-DF2": -2.73, "HSE06": -2.82}, {"member": "5.1 per nm², or 3/4 for each (1×1) cell of the unreconstructed face", "note": "Back bonds broken in the cell: 3. Added atoms that lie beneath a neighbour: 0. Atoms other than H, N, O, S and halogens that lie over 1.2 Å from the starting places that they best match: 1 Si (up to 4.9 Å; 1 lifted by over 1.5 Å, and at most 2.6). Still whole: 0 of the 6 HCl. New bonds among the surface's own atoms: 1 Si–Si.", "r²SCAN+rVV10": -2.32, "RPBE": -1.76, "rev-vdW-DF2": -2.11, "HSE06": -2.12}, {"member": "6.8 per nm², or 1 for each (1×1) cell of the unreconstructed face", "note": "Back bonds broken in the cell: 6. Added atoms that lie beneath a neighbour: 0. Atoms other than H, N, O, S and halogens that lie over 1.2 Å from the starting places that they best match: 2 Si (up to 4.6 Å; 2 lifted by over 1.5 Å, and at most 2.7). Still whole: 0 of the 8 HCl. New bonds among the surface's own atoms: 2 Si–Si.", "r²SCAN+rVV10": -1.97, "RPBE": -1.42, "rev-vdW-DF2": -1.79, "HSE06": -1.76}], "agreement": {"margin": 0.03, "all methods": {"on_each_member's_sign": {"agree": 5, "disagree": 0}, "on_each_pair's_order": {"agree": 8, "disagree": 0, "too_close_to_tell": 2}}, "RPBE against r²SCAN+rVV10": {"on_each_member's_sign": {"agree": 5, "disagree": 0}, "on_each_pair's_order": {"agree": 8, "disagree": 0, "too_close_to_tell": 2}, "mean_difference": 0.59, "mean_absolute_difference_as_percent_of_the_mean_size": 22.4, "mean_absolute_difference_in_changes_between_members_as_percent_of_their_mean_size": 7.0}, "rev-vdW-DF2 against r²SCAN+rVV10": {"on_each_member's_sign": {"agree": 5, "disagree": 0}, "on_each_pair's_order": {"agree": 9, "disagree": 0, "too_close_to_tell": 1}, "mean_difference": 0.24, "mean_absolute_difference_as_percent_of_the_mean_size": 9.1, "mean_absolute_difference_in_changes_between_members_as_percent_of_their_mean_size": 8.9}, "HSE06 against r²SCAN+rVV10": {"on_each_member's_sign": {"agree": 5, "disagree": 0}, "on_each_pair's_order": {"agree": 9, "disagree": 0, "too_close_to_tell": 1}, "mean_difference": 0.19, "mean_absolute_difference_as_percent_of_the_mean_size": 7.2, "mean_absolute_difference_in_changes_between_members_as_percent_of_their_mean_size": 3.0}}}, {"quantity": "the rise of the vacuum level over the slab's inside, in eV", "methods_and_checks": [{"for": ["0.8 per nm², or 1/8 for each (1×1) cell of the unreconstructed face", "1.7 per nm², or 1/4 for each (1×1) cell of the unreconstructed face", "3.4 per nm², or 1/2 for each (1×1) cell of the unreconstructed face"], "about": "r²SCAN+rVV10, on the lowest structures that a search on learned potentials and DFT's relaxations found. A mean or a change counts from the starting surface. RPBE, rev-vdW-DF2 and HSE06 are single points on the r²SCAN+rVV10 structures and lattice, and of those only rev-vdW-DF2 has dispersion. The cell keeps the untreated lattice, so a modified layer can be strained. Energies have no zero-point, thermal or spin–orbit terms, and none is a barrier. Against measurements, r²SCAN+rVV10 overbound atoms on metals by a mean 12% of their bonds (28% for halogens), where RPBE erred by 5%, and its shifts of levels were off by 38%. Both missed our marks. No binding energy was checked on a semiconductor."}, {"for": ["5.1 per nm², or 3/4 for each (1×1) cell of the unreconstructed face", "6.8 per nm², or 1 for each (1×1) cell of the unreconstructed face"], "about": "r²SCAN+rVV10, on the lowest structures that a search on learned potentials and DFT's relaxations found. A mean or a change counts from the starting surface. RPBE, rev-vdW-DF2 and HSE06 are single points on the r²SCAN+rVV10 structures and lattice, and of those only rev-vdW-DF2 has dispersion. The cell keeps the untreated lattice, so a modified layer can be strained. Energies have no zero-point, thermal or spin–orbit terms, and none is a barrier. Against measurements, r²SCAN+rVV10 overbound atoms on metals by a mean 12% of their bonds (28% for halogens), where RPBE erred by 5%, and its shifts of levels were off by 38%. Both missed our marks. No binding energy was checked on a semiconductor. A rebuilt layer's shift of levels depends on the structure that its search ended in, which all the methods share. In 76 such layers a second search moved it by a mean 22% (0.24 eV) in r²SCAN+rVV10, and by up to 2 eV, with a change of sign. It moved 78 plain overlayers' shifts by a mean 4%, and seven of those by 0.05 to 0.5 eV."}], "members": [{"member": "0.8 per nm², or 1/8 for each (1×1) cell of the unreconstructed face", "r²SCAN+rVV10": 0.07, "RPBE": 0.09, "rev-vdW-DF2": 0.09, "HSE06": 0.09}, {"member": "1.7 per nm², or 1/4 for each (1×1) cell of the unreconstructed face", "r²SCAN+rVV10": 0.15, "RPBE": 0.19, "rev-vdW-DF2": 0.19, "HSE06": 0.19}, {"member": "3.4 per nm², or 1/2 for each (1×1) cell of the unreconstructed face", "r²SCAN+rVV10": 0.28, "RPBE": 0.33, "rev-vdW-DF2": 0.34, "HSE06": 0.35}, {"member": "5.1 per nm², or 3/4 for each (1×1) cell of the unreconstructed face", "r²SCAN+rVV10": 0.33, "RPBE": 0.39, "rev-vdW-DF2": 0.39, "HSE06": 0.4}, {"member": "6.8 per nm², or 1 for each (1×1) cell of the unreconstructed face", "r²SCAN+rVV10": 0.34, "RPBE": 0.4, "rev-vdW-DF2": 0.41, "HSE06": 0.41}], "agreement": {"margin": 0.03, "all methods": {"on_each_member's_sign": {"agree": 5, "disagree": 0}, "on_each_pair's_order": {"agree": 9, "disagree": 0, "too_close_to_tell": 1}}, "RPBE against r²SCAN+rVV10": {"on_each_member's_sign": {"agree": 5, "disagree": 0}, "on_each_pair's_order": {"agree": 9, "disagree": 0, "too_close_to_tell": 1}, "mean_difference": 0.046, "mean_absolute_difference_as_percent_of_the_mean_size": 19.7, "mean_absolute_difference_in_changes_between_members_as_percent_of_their_mean_size": 13.9}, "rev-vdW-DF2 against r²SCAN+rVV10": {"on_each_member's_sign": {"agree": 5, "disagree": 0}, "on_each_pair's_order": {"agree": 9, "disagree": 0, "too_close_to_tell": 1}, "mean_difference": 0.05, "mean_absolute_difference_as_percent_of_the_mean_size": 21.4, "mean_absolute_difference_in_changes_between_members_as_percent_of_their_mean_size": 16.7}, "HSE06 against r²SCAN+rVV10": {"on_each_member's_sign": {"agree": 5, "disagree": 0}, "on_each_pair's_order": {"agree": 9, "disagree": 0, "too_close_to_tell": 1}, "mean_difference": 0.054, "mean_absolute_difference_as_percent_of_the_mean_size": 23.1, "mean_absolute_difference_in_changes_between_members_as_percent_of_their_mean_size": 18.1}}}, {"quantity": "the energy to take off SiCl(g), in eV", "methods_and_checks": ["r²SCAN+rVV10. Each value is one local removal from the lowest structure that a search found, with ligands from within 5 Å. What stays behind was only relaxed, so a value is an upper bound, and can jump by several eV between members with the atom that was within reach and how well its hole heals. All the methods share those structures, so their agreement doesn't make such a jump a trend in etching. None has been checked against a measurement. RPBE, rev-vdW-DF2 and HSE06 are single points on the r²SCAN+rVV10 structures and lattice, and of those only rev-vdW-DF2 has dispersion. The cell keeps the untreated lattice, so a modified layer can be strained. Energies have no zero-point, thermal or spin–orbit terms, and none is a barrier."], "members": [{"member": "0.8 per nm², or 1/8 for each (1×1) cell of the unreconstructed face", "note": "Bonds cut: 3 Si–Si and 1 Si–Cl. It had none of its 1 ligand, and took 1 from other atoms.", "r²SCAN+rVV10": 5.83, "RPBE": 4.94, "rev-vdW-DF2": 5.4, "HSE06": 5.75}, {"member": "1.7 per nm², or 1/4 for each (1×1) cell of the unreconstructed face", "note": "Bonds cut: 3 Si–Si and 1 Si–Cl. It had none of its 1 ligand, and took 1 from other atoms.", "r²SCAN+rVV10": 5.94, "RPBE": 4.95, "rev-vdW-DF2": 5.48, "HSE06": 5.79}, {"member": "3.4 per nm², or 1/2 for each (1×1) cell of the unreconstructed face", "note": "Bonds cut: 3 Si–Si. It had 1 of its 1 ligand already.", "r²SCAN+rVV10": 6.27, "RPBE": 5.17, "rev-vdW-DF2": 5.83, "HSE06": 6.01}], "agreement": {"margin": 0.03, "all methods": {"on_each_member's_sign": {"agree": 3, "disagree": 0}, "on_each_pair's_order": {"agree": 2, "disagree": 0, "too_close_to_tell": 1}}, "RPBE against r²SCAN+rVV10": {"on_each_member's_sign": {"agree": 3, "disagree": 0}, "on_each_pair's_order": {"agree": 2, "disagree": 0, "too_close_to_tell": 1}, "mean_difference": -0.993, "mean_absolute_difference_as_percent_of_the_mean_size": 16.5, "mean_absolute_difference_in_changes_between_members_as_percent_of_their_mean_size": 47.7}, "rev-vdW-DF2 against r²SCAN+rVV10": {"on_each_member's_sign": {"agree": 3, "disagree": 0}, "on_each_pair's_order": {"agree": 3, "disagree": 0}, "mean_difference": -0.443, "mean_absolute_difference_as_percent_of_the_mean_size": 7.4, "mean_absolute_difference_in_changes_between_members_as_percent_of_their_mean_size": 6.8}, "HSE06 against r²SCAN+rVV10": {"on_each_member's_sign": {"agree": 3, "disagree": 0}, "on_each_pair's_order": {"agree": 3, "disagree": 0}, "mean_difference": -0.163, "mean_absolute_difference_as_percent_of_the_mean_size": 2.7, "mean_absolute_difference_in_changes_between_members_as_percent_of_their_mean_size": 40.9}}}, {"quantity": "the energy to take off SiCl₂(g), in eV", "methods_and_checks": ["r²SCAN+rVV10. Each value is one local removal from the lowest structure that a search found, with ligands from within 5 Å. What stays behind was only relaxed, so a value is an upper bound, and can jump by several eV between members with the atom that was within reach and how well its hole heals. All the methods share those structures, so their agreement doesn't make such a jump a trend in etching. None has been checked against a measurement. RPBE, rev-vdW-DF2 and HSE06 are single points on the r²SCAN+rVV10 structures and lattice, and of those only rev-vdW-DF2 has dispersion. The cell keeps the untreated lattice, so a modified layer can be strained. Energies have no zero-point, thermal or spin–orbit terms, and none is a barrier."], "members": [{"member": "1.7 per nm², or 1/4 for each (1×1) cell of the unreconstructed face", "note": "Bonds cut: 3 Si–Si and 1 Si–Cl. It had 1 of its 2 ligands, and took 1 from other atoms.", "r²SCAN+rVV10": 5.49, "RPBE": 4.25, "rev-vdW-DF2": 4.81, "HSE06": 5.26}, {"member": "3.4 per nm², or 1/2 for each (1×1) cell of the unreconstructed face", "note": "Bonds cut: 3 Si–Si and 1 Si–Cl. It had 1 of its 2 ligands, and took 1 from other atoms.", "r²SCAN+rVV10": 5.72, "RPBE": 4.29, "rev-vdW-DF2": 4.99, "HSE06": 5.36}, {"member": "5.1 per nm², or 3/4 for each (1×1) cell of the unreconstructed face", "note": "Bonds cut: 1 Si–Si and 1 Si–Cl. It had 2 of its 2 ligands already.", "r²SCAN+rVV10": 2.17, "RPBE": 1.2, "rev-vdW-DF2": 1.84, "HSE06": 1.69}, {"member": "6.8 per nm², or 1 for each (1×1) cell of the unreconstructed face", "note": "Bonds cut: 1 Si–Si and 1 Si–Cl. It had 2 of its 2 ligands already.", "r²SCAN+rVV10": 2.12, "RPBE": 1.12, "rev-vdW-DF2": 1.79, "HSE06": 1.62}], "agreement": {"margin": 0.03, "all methods": {"on_each_member's_sign": {"agree": 4, "disagree": 0}, "on_each_pair's_order": {"agree": 6, "disagree": 0}}, "RPBE against r²SCAN+rVV10": {"on_each_member's_sign": {"agree": 4, "disagree": 0}, "on_each_pair's_order": {"agree": 6, "disagree": 0}, "mean_difference": -1.16, "mean_absolute_difference_as_percent_of_the_mean_size": 29.9, "mean_absolute_difference_in_changes_between_members_as_percent_of_their_mean_size": 11.5}, "rev-vdW-DF2 against r²SCAN+rVV10": {"on_each_member's_sign": {"agree": 4, "disagree": 0}, "on_each_pair's_order": {"agree": 6, "disagree": 0}, "mean_difference": -0.518, "mean_absolute_difference_as_percent_of_the_mean_size": 13.4, "mean_absolute_difference_in_changes_between_members_as_percent_of_their_mean_size": 11.0}, "HSE06 against r²SCAN+rVV10": {"on_each_member's_sign": {"agree": 4, "disagree": 0}, "on_each_pair's_order": {"agree": 6, "disagree": 0}, "mean_difference": -0.392, "mean_absolute_difference_as_percent_of_the_mean_size": 10.1, "mean_absolute_difference_in_changes_between_members_as_percent_of_their_mean_size": 6.6}}}, {"quantity": "the energy to take off SiCl₃(g), in eV", "methods_and_checks": ["r²SCAN+rVV10. Each value is one local removal from the lowest structure that a search found, with ligands from within 5 Å. What stays behind was only relaxed, so a value is an upper bound, and can jump by several eV between members with the atom that was within reach and how well its hole heals. All the methods share those structures, so their agreement doesn't make such a jump a trend in etching. None has been checked against a measurement. RPBE, rev-vdW-DF2 and HSE06 are single points on the r²SCAN+rVV10 structures and lattice, and of those only rev-vdW-DF2 has dispersion. The cell keeps the untreated lattice, so a modified layer can be strained. Energies have no zero-point, thermal or spin–orbit terms, and none is a barrier."], "members": [{"member": "5.1 per nm², or 3/4 for each (1×1) cell of the unreconstructed face", "note": "Bonds cut: 1 Si–Si. It had 3 of its 3 ligands already.", "r²SCAN+rVV10": 3.16, "RPBE": 2.3, "rev-vdW-DF2": 3.15, "HSE06": 2.78}, {"member": "6.8 per nm², or 1 for each (1×1) cell of the unreconstructed face", "note": "Bonds cut: 1 Si–Si. It had 3 of its 3 ligands already.", "r²SCAN+rVV10": 3.1, "RPBE": 2.21, "rev-vdW-DF2": 3.1, "HSE06": 2.7}], "agreement": {"margin": 0.03, "all methods": {"on_each_member's_sign": {"agree": 2, "disagree": 0}, "on_each_pair's_order": {"agree": 1, "disagree": 0}}, "RPBE against r²SCAN+rVV10": {"on_each_member's_sign": {"agree": 2, "disagree": 0}, "on_each_pair's_order": {"agree": 1, "disagree": 0}, "mean_difference": -0.875, "mean_absolute_difference_as_percent_of_the_mean_size": 28.0, "mean_absolute_difference_in_changes_between_members_as_percent_of_their_mean_size": 50.0}, "rev-vdW-DF2 against r²SCAN+rVV10": {"on_each_member's_sign": {"agree": 2, "disagree": 0}, "on_each_pair's_order": {"agree": 1, "disagree": 0}, "mean_difference": -0.005, "mean_absolute_difference_as_percent_of_the_mean_size": 0.2, "mean_absolute_difference_in_changes_between_members_as_percent_of_their_mean_size": 16.7}, "HSE06 against r²SCAN+rVV10": {"on_each_member's_sign": {"agree": 2, "disagree": 0}, "on_each_pair's_order": {"agree": 1, "disagree": 0}, "mean_difference": -0.39, "mean_absolute_difference_as_percent_of_the_mean_size": 12.5, "mean_absolute_difference_in_changes_between_members_as_percent_of_their_mean_size": 33.3}}}, {"quantity": "the energy to take off SiCl₄(g), in eV", "methods_and_checks": ["r²SCAN+rVV10. Each value is one local removal from the lowest structure that a search found, with ligands from within 5 Å. What stays behind was only relaxed, so a value is an upper bound, and can jump by several eV between members with the atom that was within reach and how well its hole heals. All the methods share those structures, so their agreement doesn't make such a jump a trend in etching. None has been checked against a measurement. RPBE, rev-vdW-DF2 and HSE06 are single points on the r²SCAN+rVV10 structures and lattice, and of those only rev-vdW-DF2 has dispersion. The cell keeps the untreated lattice, so a modified layer can be strained. Energies have no zero-point, thermal or spin–orbit terms, and none is a barrier."], "members": [{"member": "5.1 per nm², or 3/4 for each (1×1) cell of the unreconstructed face", "note": "Bonds cut: 1 Si–Si and 1 Si–Cl. It had 3 of its 4 ligands, and took 1 from other atoms.", "r²SCAN+rVV10": 2.9, "RPBE": 1.99, "rev-vdW-DF2": 2.98, "HSE06": 2.45}, {"member": "6.8 per nm², or 1 for each (1×1) cell of the unreconstructed face", "note": "Bonds cut: 1 Si–Si and 1 Si–Cl. It had 3 of its 4 ligands, and took 1 from other atoms.", "r²SCAN+rVV10": 2.79, "RPBE": 1.77, "rev-vdW-DF2": 2.84, "HSE06": 2.31}], "agreement": {"margin": 0.03, "all methods": {"on_each_member's_sign": {"agree": 2, "disagree": 0}, "on_each_pair's_order": {"agree": 1, "disagree": 0}}, "RPBE against r²SCAN+rVV10": {"on_each_member's_sign": {"agree": 2, "disagree": 0}, "on_each_pair's_order": {"agree": 1, "disagree": 0}, "mean_difference": -0.965, "mean_absolute_difference_as_percent_of_the_mean_size": 33.9, "mean_absolute_difference_in_changes_between_members_as_percent_of_their_mean_size": 100.0}, "rev-vdW-DF2 against r²SCAN+rVV10": {"on_each_member's_sign": {"agree": 2, "disagree": 0}, "on_each_pair's_order": {"agree": 1, "disagree": 0}, "mean_difference": 0.065, "mean_absolute_difference_as_percent_of_the_mean_size": 2.3, "mean_absolute_difference_in_changes_between_members_as_percent_of_their_mean_size": 27.3}, "HSE06 against r²SCAN+rVV10": {"on_each_member's_sign": {"agree": 2, "disagree": 0}, "on_each_pair's_order": {"agree": 1, "disagree": 0}, "mean_difference": -0.465, "mean_absolute_difference_as_percent_of_the_mean_size": 16.3, "mean_absolute_difference_in_changes_between_members_as_percent_of_their_mean_size": 27.3}}}]}